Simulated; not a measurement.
{"formula": "BaCu2As2", "space_group": "P4/nmm", "property": "optical response and colour of a metal", "method": {"name": "r²SCAN", "program": "dft", "known_error": "In our tests on 21 metals, its reflectance near 633 nm missed the measured one by 4 percentage points in the median, but by 19 to 28 in copper, TiN and AuAl₂, and in an earlier test by 38 in VN."}, "notes": ["The spectrum is that of independent particles, without local fields or spin–orbit coupling. The free electrons' damping isn't calculated, but taken as 0.1 eV. The transitions between bands are smeared by 0.1 eV, and their lifetimes, which would smooth peaks and dips, are left out.", "A reflectance is a flat surface's at normal incidence, and the colour is that of its mirror reflection in daylight. They and ε are means over polarisations. The film is free-standing and has that mean ε, and the sunlight is AM1.5G. The sphere is far smaller than the wavelength, and a value for a range is a mean over photon energy. The dip is the lowest clear local minimum from 390 to 750 nm, and its place is only rough.", "r²SCAN puts the filled d bands of Cu too high, so any transitions from them begin too low, in a true metal by some tenths of an eV.", "The lowest plasmon is taken as the first energy at which ε₁ rises through zero with an ε₂ under 2, or under 5 if that zero is sharp. The strongest peak of energy loss can lie far higher. Over 8 eV ε₁ often grazes zero, so the plasmon can be many eV wide, and another zero could have counted. Its energy hasn't been tested against measurement."], "values": {"unscreened_plasma_energy_of_free_electrons_eV": 4.35, "least_unscreened_plasma_energy_over_polarisations_eV": 2.29, "polarisation_of_plasmon_and_onset": "across c", "lowest_plasmon_eV": 12.91, "interband_onset_eV": null, "reflectance_percent": {"450 nm": 39, "550 nm": 28, "633 nm": 30, "650 nm": 33}, "permittivity_at_633_nm": {"ε1": 3.3, "ε2": 4.2}, "dip_in_reflectance": {"wavelength_nm": 580, "reflectance_percent": 25}, "interband_ε2": {"0.5 eV": 47, "0.75 eV": 28, "1 eV": 9.4, "1.25 eV": 6.3, "1.5 eV": 5.4, "2 eV": 3.8, "3 eV": 14, "5 eV": 8.1}, "colour_CIELAB": {"L*": 61, "a*": 3, "b*": -13, "C*": 13}, "sunlight_absorbed_by_an_opaque_piece_percent": 51, "daylight_through_a_10_nm_film_percent": 55, "width_of_hyperbolic_range_eV": 0.11, "absorption_of_a_small_sphere_in_water_um2_per_um3": {"400 to 700 nm": 14, "700 to 1350 nm": 12}, "mean_interband_ε2_from_800_to_2500_nm": 17}, "structure": {"origin_choice": 2, "cell": {"a": 4.439, "c": 10.106}, "sites": [["Ba", "2c", 0.25, 0.25, 0.2455], ["Cu", "2a", 0.75, 0.25, 0], ["Cu", "2c", 0.25, 0.25, 0.6173], ["As", "2b", 0.75, 0.25, 0.5], ["As", "2c", 0.25, 0.25, 0.8732]], "relaxed_in": "r²SCAN", "starting_structure": "a calculated one from the Alexandria database"}, "ground_state": {"method": "r²SCAN", "program": "dft", "energy_above_hull_meV_per_atom": 18, "magnetic_order": "none"}, "notes_on_the_results": {"notes": ["The free electrons' plasma energy is 4.35 eV (5.1 across c and 2.3 along c). The plasmon is given for light polarised across c, where the crystal conducts best. That polarisation's ε₁ first rises through zero at 1.97 eV, but with an ε₂ of 4.8 that is too damped to count as a plasmon. With such a loss a zero counts only if its width is under a fifth of its energy, and this one's width is 0.65 eV. The lowest zero that is sharp, or has little loss, is the plasmon at 12.91 eV.", "Up to 8 eV, the mean ε₂ of the transitions between bands has a local peak of 14 at 3.1 eV. For light polarised across c, the ε₂ of the transitions between bands is already over 1 at 0.3 eV, the lowest energy that is looked at, so no onset is given. A clear window, in which it stays under 1 just above the plasmon, is looked for only where the plasmon lies under 5 eV.", "At 633 nm, by axis, ε is −0.18 + 4.9i across c and 10 + 2.7i along c. Depending on the polarisation, it reflects 31% across c and 28% along c, a contrast of 3 points.", "Between 0.5 and 5 eV, a small sphere of it in water absorbs with its most prominent peak at 1.84 eV, where its cross-section for each volume is 23 μm² per μm³ and ε is −2.0 + 5.5i for the polarisation that absorbs most. By 5 eV that cross-section has risen further, to 57. The sphere's plasmon needs ε₁ near −3.5 and a small ε₂.", "From 1.36 eV to 1.47 eV the crystal is hyperbolic: ε₁ is negative for one polarisation and positive for another, and in both larger in size than ε₂. The loss matters least at 1.39 eV, where ε is −9.7 + 7.9i across c and 3.7 + 3.0i along c. Its lower end is set by the positive ε₁, and just beyond it ε is 3.0 + 3.1i along c. Its upper end is set by the negative ε₁, and just beyond it ε is −7.3 + 7.5i across c.", "The remaining notes are on the crystal's structure and ground state.", "Another structure of this formula, one from the Materials Project in space group I4/mmm, lies 10 meV per atom below the crystal."]}, "run_times": {"this_property": ["r²SCAN single point with independent-particle optics (10 atoms, 294 k-points, 147-point k-mesh for the optics, 148 bands, k·p interpolation between the k-points): 1.7 min on 4 vCPUs (Intel Xeon)."]}}